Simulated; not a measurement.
{"formula": "RbBaNbSe4", "space_group": "P2_1/m", "property": "spin–orbit splittings at the band edges", "method": {"name": "r²SCAN with spin–orbit coupling", "program": "dft", "known_error": "In our tests on 11 semiconductors with no atom heavier than tellurium, r²SCAN's split-off energies were typically 5% under the measured ones (in Carrier and Wei, arXiv:cond-mat/0403409), while its gaps are usually too narrow, and its spin splittings have had only one test against measurement (Sakano et al., arXiv:1205.3005)."}, "notes": ["The bands, and so the gap, were made self-consistent with spin–orbit coupling, with no atom moved.", "The crystal has an inversion, which with time reversal keeps every level twofold, so no band's spins are split.", "Coordinates of k are in the reciprocal axes of the conventional cell.", "The remaining notes are on the crystal's structure and ground state.", "The gap in r²SCAN+rVV10 is typically 20 to 30% too narrow, by our tests."], "values": {"r²SCAN_gap_without_the_coupling_eV": 2.03, "r²SCAN_gap_with_the_coupling_eV": 2.01, "valence_top_at": "near k = (0.4, 0, 0.29)", "conduction_bottom_at": "Γ", "valence_spin_splitting_meV": 0, "valence_spin_splitting_coefficient_α_eV_Å": 0, "conduction_spin_splitting_meV": 0, "conduction_spin_splitting_coefficient_α_eV_Å": 0}, "structure": {"cell": {"a": 7.264, "b": 7.189, "c": 9.512, "beta": 108.55}, "sites": [["Rb", "2e", 0.2018, 0.25, 0.4226], ["Ba", "2e", 0.274, 0.25, 0.9565], ["Nb", "2e", 0.6948, 0.25, 0.7951], ["Se", "2e", 0.8728, 0.25, 0.0563], ["Se", "2e", 0.9061, 0.25, 0.6468], ["Se", "4f", 0.4803, 0.5115, 0.7433]], "relaxed_in": "r²SCAN+rVV10", "starting_structure": "a calculated one from the Alexandria database"}, "ground_state": {"method": "r²SCAN+rVV10", "program": "dft", "energy_above_hull_meV_per_atom": 0, "magnetic_order": "none"}, "notes_on_the_results": {"notes": ["Without the coupling, neither edge is a threefold level that lies clear of the other bands, so no split-off energy is given."]}, "run_times": {"this_property": ["r²SCAN single point, 2 runs (14 atoms): 15 s (24 k-points) and 33 s (80 k-points) on 4 vCPUs (Intel Xeon).", "r²SCAN single point with band energies (14 atoms, 24 k-points, bands at 76 k-points): 28 s on 16 vCPUs (Intel Xeon).", "r²SCAN single point with band energies, 2 runs (14 atoms, 24 k-points): 20 s (bands at 10 k-points) and 39 s (bands at 23 k-points) on 4 vCPUs (Intel Xeon).", "r²SCAN+SOC single point with band energies (14 atoms, 24 k-points, with a search for the band edges over many further k-points): 36 s on 16 vCPUs (Intel Xeon).", "Together these used 24 vCPU-minutes."]}}